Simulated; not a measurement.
{"formula": "Mn2ZrF8·6H2O", "space_group": "C2/c", "property": "effective masses", "method": {"name": "r²SCAN+U+rVV10 without spin–orbit coupling or phonons, as the bare bands' conductivity masses, averaged over each edge's carriers at 300 K", "program": "The DFT code and BoltzTraP2 26.3.1"}, "notes": ["The layers lie in the ab plane.", "A carrier's mass is the harmonic mean over directions.", "The distance to the next band is the least at one k-point, among the states within 0.1 eV of the edge.", "The moments are held in their order, which a real crystal may have lost at 300 K. Another order, even of nearly the same energy, can halve or double a heavy mass.", "Values are capped at 50 mₑ. A heavier mass is only rough, and the interpolation's noise can make it far too light.", "These masses can depend strongly on the U, and with the same U two codes differed by a quarter in one of our tests. Real carriers in such a crystal may hop as small polarons, which are left out.", "Coordinates of k are in the reciprocal axes of the conventional cell.", "The remaining notes are on the crystal's structure and ground state.", "In our tests on five chlorides and bromides, the gap in r²SCAN with a U was up to 1.5 eV too narrow. We have tested no fluoride, whose gap may be several eV too narrow.", "r²SCAN+U+rVV10 can choose the wrong magnetic order, or give one to a crystal that really has none."], "caution": "Some of these results are doubtful; see the notes after them.", "structure": {"cell": {"a": 11.174, "b": 8.061, "c": 12.487, "beta": 111.44}, "sites": [["Mn", "8f", 0.1784, 0.1101, 0.2131], ["Zr", "4e", 0, 0.7652, 0.25], ["O", "8f", 0.0384, 0.2996, 0.1075], ["O", "8f", 0.1868, 0.2231, 0.3678], ["O", "8f", 0.2001, 0.0222, 0.0572], ["H", "8f", 0.0495, 0.3104, 0.0332], ["H", "8f", 0.0624, 0.4075, 0.1463], ["H", "8f", 0.1073, 0.2397, 0.3829], ["H", "8f", 0.1297, 0.0267, 0.982], ["H", "8f", 0.2256, 0.4202, 0.9503], ["H", "8f", 0.2365, 0.325, 0.396], ["F", "8f", 0.0042, 0.0285, 0.8565], ["F", "8f", 0.0883, 0.3202, 0.9189], ["F", "8f", 0.1155, 0.4316, 0.7299], ["F", "8f", 0.1906, 0.1447, 0.7892]], "relaxed_in": "r²SCAN+U+rVV10 (U = 1.7 eV on Mn)", "starting_structure": "a calculated one from the Materials Project"}, "values": {"electron_mass_mₑ": "over 50", "electron_masses_by_direction_mₑ": {"at 4° from [101]": "over 50", "along b": "over 50", "at 3° from [10−1]": "over 50"}, "electron_mass_within_layers_mₑ": "over 50", "electron_density_of_states_mass_mₑ": 25, "effective_density_of_conduction_states_at_300_K_per_cm3": 3.1e+21, "conduction_bottom_at": "zone-boundary point k = (1, 0, 0)", "distance_to_the_next_conduction_band_of_its_spin_eV": 0.0, "hole_mass_mₑ": 40, "hole_masses_by_direction_mₑ": {"at 2° from c": 15, "along b": "over 50", "at 2° from the normal to the bc plane": "over 50"}, "hole_mass_within_layers_mₑ": "over 50", "hole_density_of_states_mass_mₑ": 22, "effective_density_of_valence_states_at_300_K_per_cm3": 2.6e+21, "valence_top_at": "zone-boundary point k = (0.5, 0.5, 0)", "distance_to_the_next_valence_band_of_its_spin_eV": 0.0}, "ground_state": {"method": "r²SCAN+U+rVV10", "program": "dft", "energy_above_hull_meV_per_atom": 0, "magnetic_order": "antiferromagnetic"}, "notes_on_the_results": {"notes": ["Electrons, whose edge lies at the zone-boundary point k = (1, 0, 0): 110 mₑ at 4° from [101], 120 along b and 460 at 3° from [10−1], with a harmonic mean of 150. Within the layers the mass runs from 120 mₑ along b to 240 along a, with a harmonic mean of 160. Their density-of-states mass, with all bands and valleys, is 25.0 mₑ. At the edge's own wavevector, the next band of its spin lies 0.02 eV higher. Among the states within 0.1 eV of the edge, that vertical distance falls to zero.", "The valence band comes within 0.02 eV of its top at the zone-boundary point k = (1, 0, 0) too.", "Holes, whose edge lies at the zone-boundary point k = (0.5, 0.5, 0): 14.6 mₑ at 2° from c, 240 along b and 350 at 2° from the normal to the bc plane, with a harmonic mean of 39.7. Within the layers the mass runs from 96 mₑ along a to 240 along b, with a harmonic mean of 140. Their band comes within 0.02 eV of that edge at the zone-boundary point k = (1, 0, 0), where the gap counts as direct. Their density-of-states mass, with all bands and valleys, is 22.1 mₑ. At the edge's own wavevector, the next band of its spin lies 0.07 eV lower. Among the states within 0.1 eV of the edge, that vertical distance falls to zero."], "on_the_method": {"known_error": "We have no test on magnets or on bands as narrow as its electrons' and holes', whose masses depend strongly on the functional and the U, and whose real carriers often hop as small polarons."}}, "run_times": {"this_property": ["r²SCAN+U+rVV10 single point with band energies, 4 runs (58 atoms, 72 k-points, spin-polarised): from 79 s (bands at 34 k-points) to 7.3 min (bands at 320 k-points) on 16 vCPUs (AMD EPYC), summing to 18 min.", "BoltzTraP2, band interpolation and Boltzmann transport (58 atoms, 10 bands, 72 irreducible k-points): 5 s on 4 vCPUs (AMD EPYC).", "Together these used 4.8 vCPU-hours."]}}